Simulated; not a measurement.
{"material": "amorphous SiO₂/largely crystalline HfO₂ with an oxide layer of 50% Al and 50% Ge", "family": "dipole layers between amorphous silica and largely crystalline hafnia", "design": {"dopant": "Ge", "codopant": "Al", "share": 50}, "added_cations_1e14_per_cm2": {"Al": 3.63, "Ge": 3.63}, "method": "Learned potentials made this structure. NEP89 quenched the two films, and PET-MAD relaxed them, and then, with every mass set to 25 u, melted the middle of the stack at 5000 K, held it at 3200 K for 4.5 ps, cooled it to 1400 K in 9 ps and then to 100 K, and relaxed it. r²SCAN at 500 eV (PAW, Γ point, dipole correction) then relaxed it for up to 12 steps, towards 0.12 eV/Å. Atoms tagged 0 stayed where the potentials put them, and those tagged 2 moved as one body. The undoped stacks' and crystalline oxides' values were calculated beforehand in the DFT code, with the same PAW files. A threshold shift is the vacuum step of a blank, which is the same stack with a layer of HfO₂, less this stack's.", "check_against_measurements": "This method missed its check: for six elements, differences between mean shifts were 0.32 V off, where 0.25 was allowed and predicting no change gives 0.44. That supports a large change's direction, and not its size. The other quantities are unchecked. Measured with Al alone, in other stacks: +40 mV for each 10¹⁴/cm² (Suarez-Segovia et al., IEEE Electron Device Letters), and +0.12 V for 0.56 nm of its oxide (Zheng et al., IEEE Transactions on Electron Devices, 2022). No measured shift was compared for Ge.", "limits": "There is no silicon channel, gate metal or fixed charge, and the layer was put at the interface by hand. The potentials have no explicit long-range electrostatics. PET-MAD's energies favour large dipoles more than r²SCAN's do, so it probably exaggerates differences between layers. The slab's free faces can set its gap. The melt's height is fixed by an assumed volume for each oxide, which the added thickness mostly repeats.", "note": "This is one small glass. Its step scatters from glass to glass by 0.6 to 1.2 V, depending on the layer, so only the mean of many is a prediction. A state's shares are as the DFT code divides it among the atoms, and another division would give other shares.", "zero_of_the_shifts": "The blank only adds HfO₂ to HfO₂, which should shift nothing, yet its vacuum step lies 0.26 ± 0.05 V from that of the stack with no layer, for an unknown cause. So the zero of these shifts is unsure by about that much, and those from the blank were mostly more negative than the measured ones.", "threshold_shift_of_all_cells_V": {"mean": 0.237, "standard_error": 0.084, "cells": 124, "mean_from_the_stack_with_no_layer": 0.502}, "r2SCAN": {"vacuum_step_hafnia_less_silica_eV": -1.395, "slab_gap_eV": 4.162, "highest_filled_state_shares": {"O": 0.94, "Si": 0.02, "Hf": 0.02, "Ge": 0.01, "Al": 0.01}, "lowest_empty_state_shares": {"O": 0.53, "Si": 0.02, "Hf": 0.15, "Ge": 0.23, "Al": 0.06}, "threshold_shift_V": -0.5, "largest_force_left_eV_per_angstrom": 0.084, "dopants": {"Al": {"effective_coordination_number": 3.87, "oxygen_bond_angstrom": 1.765, "share_of_its_oxygens_on_Si": 0.29, "share_of_its_oxygens_on_Hf": 0.5}, "Ge": {"effective_coordination_number": 3.93, "oxygen_bond_angstrom": 1.753, "share_of_its_oxygens_on_Si": 0.29, "share_of_its_oxygens_on_Hf": 0.29}}, "Si_O_Si_bridges": 44, "oxygens_on_one_Si": 8, "O_O_bonds": 0}, "structure_from_the_learned_potentials": {"cell_angstrom": [10.5, 10.5, 29.0], "elements": "O O O O Si Si O Si Si Si Si O O Si O O O O Si O O O Si O O O Si Si O Si Si Si Si O O O O Si O O O Si O Si O O O O Si O O O O O O Si Si O Si O O O O O Si O O O O Si O O Hf O O O O O O O O O O O O O O Hf O Hf O Hf O O Hf O O O O O Hf Hf O Hf O O O O O Hf O Hf Hf Hf O Hf O Hf O Hf O O O O O O Hf Hf Hf O Hf O O O Hf Hf Hf O O O O Hf Hf O O O Ge Ge Al O O O Al O O Ge O O O O Ge O O Al Al O", "tags": "1110011010111111010010010010010001010111011110111000001101001110101001011121111211222112221122121211212122222221122212121212111222121121211211121111111111111111111111", "positions_angstrom": [[2.207, 4.168, 11.136], [0.098, 6.866, 13.527], [6.172, 3.919, 14.109], [1.158, 9.436, 7.408], [10.282, 9.322, 8.214], [7.596, 9.262, 11.978], [2.316, 0.014, 13.506], [3.871, 9.848, 6.722], [1.97, 3.676, 12.65], [7.702, 5.45, 6.674], [4.005, 0.14, 9.604], [4.52, 6.927, 11.402], [0.936, 6.333, 10.917], [7.614, 10.039, 14.872], [4.235, 8.993, 12.9], [6.53, 5.588, 10.829], [6.388, 6.367, 6.475], [10.48, 0.386, 12.146], [8.786, 3.986, 9.067], [4.925, 8.612, 6.552], [10.278, 4.371, 9.615], [4.45, 1.598, 9.044], [5.206, 7.167, 7.235], [1.768, 2.129, 12.412], [5.641, 7.363, 8.8], [8.546, 9.056, 5.634], [4.128, 7.404, 12.908], [4.771, 2.083, 7.531], [7.656, 3.997, 5.94], [1.243, 4.957, 10.107], [1.164, 9.407, 5.796], [3.706, 4.853, 8.131], [9.131, 0.048, 6.037], [4.942, 4.537, 9.258], [3.899, 6.18, 7.195], [7.706, 3.519, 10.139], [9.299, 10.493, 7.667], [6.159, 4.07, 10.31], [4.754, 0.945, 12.595], [5.043, 7.016, 14.338], [9.624, 7.906, 7.754], [10.475, 9.524, 11.315], [2.634, 6.809, 13.071], [5.884, 1.08, 11.409], [5.451, 10.417, 10.304], [0.422, 7.996, 5.388], [3.005, 10.465, 10.88], [6.696, 8.217, 11.136], [5.857, 7.03, 10.443], [3.931, 3.467, 7.299], [6.352, 2.299, 7.398], [4.395, 0.877, 6.488], [0.125, 0.099, 5.331], [2.744, 9.601, 5.538], [7.32, 0.37, 11.737], [1.02, 0.983, 13.243], [9.46, 7.758, 6.118], [7.492, 9.049, 13.588], [7.792, 2.586, 6.745], [8.871, 6.288, 5.898], [1.174, 8.631, 11.908], [5.721, 2.696, 11.122], [9.066, 8.806, 11.537], [8.246, 1.367, 5.755], [3.527, 10.382, 12.46], [8.867, 2.793, 7.956], [3.133, 4.0, 13.728], [2.251, 5.004, 8.829], [7.91, 5.144, 8.279], [1.192, 7.095, 12.341], [3.472, 9.816, 8.31], [0.141, 9.63, 9.726], [1.679, 2.61, 18.191], [0.449, 7.549, 17.938], [1.354, 9.495, 23.666], [1.574, 5.482, 15.702], [8.259, 5.982, 19.961], [8.264, 2.593, 19.956], [5.509, 6.11, 19.75], [6.596, 5.997, 23.669], [3.042, 9.494, 19.927], [0.307, 5.991, 19.884], [1.668, 7.745, 21.85], [9.412, 9.5, 23.617], [9.408, 6.004, 23.624], [8.071, 0.73, 18.174], [0.295, 1.414, 14.573], [5.449, 0.747, 23.238], [4.199, 4.254, 21.656], [8.041, 6.0, 22.147], [3.021, 0.723, 17.852], [4.317, 7.753, 19.488], [4.198, 0.747, 21.651], [6.924, 4.249, 21.854], [6.905, 6.038, 18.297], [6.923, 0.748, 21.853], [3.008, 6.04, 20.018], [4.154, 6.007, 23.614], [5.528, 2.358, 19.795], [5.581, 0.773, 17.733], [5.453, 4.249, 23.241], [4.319, 0.704, 19.579], [6.923, 7.749, 21.856], [4.4, 4.238, 19.574], [1.672, 0.747, 21.849], [9.451, 0.749, 21.663], [9.41, 2.498, 23.618], [6.597, 9.499, 23.669], [1.669, 4.251, 21.844], [2.786, 9.496, 22.133], [4.156, 9.5, 23.606], [9.66, 0.8, 19.474], [1.7, 9.206, 17.965], [0.206, 0.747, 23.244], [9.45, 4.251, 21.664], [5.448, 7.748, 23.242], [6.885, 5.726, 16.144], [0.207, 4.248, 23.245], [8.153, 7.747, 18.094], [0.204, 7.746, 23.248], [0.292, 2.491, 19.805], [1.353, 5.994, 23.668], [0.283, 9.592, 19.414], [1.353, 2.501, 23.66], [5.843, 4.221, 18.179], [1.185, 9.704, 16.227], [6.965, 2.509, 18.376], [2.789, 5.999, 22.136], [8.039, 9.499, 22.145], [4.156, 2.5, 23.605], [9.679, 4.271, 19.565], [6.597, 2.498, 23.665], [8.33, 4.351, 17.958], [6.966, 0.948, 14.354], [8.041, 2.498, 22.144], [9.634, 7.749, 19.516], [2.788, 2.5, 22.131], [3.012, 2.395, 19.926], [8.308, 9.47, 19.984], [9.451, 7.746, 21.663], [9.337, 4.849, 15.195], [1.682, 5.941, 18.373], [7.064, 9.465, 18.222], [4.198, 7.747, 21.653], [0.594, 4.298, 13.213], [4.248, 4.943, 15.992], [0.257, 5.422, 14.506], [2.813, 4.167, 15.476], [5.258, 8.202, 15.916], [5.584, 7.659, 17.629], [2.973, 7.604, 17.978], [2.16, 2.755, 16.213], [8.082, 4.409, 16.184], [5.575, 9.461, 19.578], [7.278, 2.81, 16.266], [6.194, 2.383, 14.912], [8.975, 10.209, 15.645], [0.493, 4.286, 18.005], [6.672, 9.283, 16.004], [0.175, 1.22, 17.624], [4.238, 0.577, 16.518], [4.57, 1.888, 15.425], [2.984, 4.294, 18.199], [0.006, 0.451, 15.98], [5.582, 5.334, 15.0], [4.024, 9.448, 16.006]]}, "structure_after_r2SCAN": {"cell_angstrom": [10.5, 10.5, 29.0], "elements": "O O O O Si Si O Si Si Si Si O O Si O O O O Si O O O Si O O O Si Si O Si Si Si Si O O O O Si O O O Si O Si O O O O Si O O O O O O Si Si O Si O O O O O Si O O O O Si O O Hf O O O O O O O O O O O O O O Hf O Hf O Hf O O Hf O O O O O Hf Hf O Hf O O O O O Hf O Hf Hf Hf O Hf O Hf O Hf O O O O O O Hf Hf Hf O Hf O O O Hf Hf Hf O O O O Hf Hf O O O Ge Ge Al O O O Al O O Ge O O O O Ge O O Al Al O", "tags": "1110011010111111010010010010010001010111011110111000001101001110101001011121111211222112221122121211212122222221122212121212111222121121211211121111111111111111111111", "positions_angstrom": [[2.072, 4.239, 11.187], [-0.179, 6.812, 13.425], [5.667, 3.842, 13.993], [1.158, 9.436, 7.408], [10.282, 9.322, 8.214], [7.422, 9.245, 11.957], [2.112, 0.076, 13.438], [3.871, 9.848, 6.722], [1.67, 3.687, 12.641], [7.702, 5.45, 6.674], [3.924, 0.166, 9.597], [4.346, 6.897, 11.306], [0.79, 6.381, 10.821], [7.195, 9.97, 14.826], [3.98, 8.983, 12.775], [6.439, 5.584, 10.887], [6.388, 6.367, 6.475], [10.253, 0.388, 12.077], [8.786, 3.986, 9.067], [4.925, 8.612, 6.552], [10.275, 4.351, 9.578], [4.45, 1.598, 9.044], [5.206, 7.167, 7.235], [1.475, 2.154, 12.337], [5.641, 7.363, 8.8], [8.546, 9.056, 5.634], [3.874, 7.393, 12.78], [4.771, 2.083, 7.531], [7.656, 3.997, 5.94], [1.198, 4.997, 10.07], [1.164, 9.407, 5.796], [3.706, 4.853, 8.131], [9.131, 0.048, 6.037], [4.937, 4.538, 9.254], [3.899, 6.18, 7.195], [7.686, 3.549, 10.14], [9.299, 10.493, 7.667], [6.134, 4.07, 10.329], [4.55, 0.983, 12.552], [4.706, 6.981, 14.226], [9.624, 7.906, 7.754], [10.296, 9.51, 11.294], [2.404, 6.762, 12.976], [5.759, 1.082, 11.429], [5.323, 10.398, 10.355], [0.422, 7.996, 5.388], [2.843, 10.527, 10.806], [6.52, 8.212, 11.128], [5.747, 7.0, 10.433], [3.931, 3.467, 7.299], [6.352, 2.299, 7.398], [4.395, 0.877, 6.488], [0.125, 0.099, 5.331], [2.744, 9.601, 5.538], [7.187, 0.368, 11.768], [0.775, 0.987, 13.181], [9.46, 7.758, 6.118], [7.233, 8.982, 13.542], [7.792, 2.586, 6.745], [8.871, 6.288, 5.898], [0.965, 8.636, 11.96], [5.69, 2.696, 11.134], [8.882, 8.794, 11.478], [8.246, 1.367, 5.755], [3.321, 10.412, 12.393], [8.867, 2.793, 7.956], [2.75, 3.998, 13.79], [2.251, 5.004, 8.829], [7.91, 5.144, 8.279], [0.96, 7.078, 12.293], [3.472, 9.816, 8.31], [0.097, 9.595, 9.732], [1.068, 2.531, 18.084], [-0.203, 7.492, 17.816], [0.63, 9.414, 23.521], [1.064, 5.434, 15.697], [7.571, 5.89, 19.832], [7.586, 2.52, 19.821], [4.836, 6.041, 19.59], [5.873, 5.916, 23.524], [2.346, 9.431, 19.785], [-0.368, 5.914, 19.73], [0.945, 7.664, 21.704], [8.688, 9.419, 23.472], [8.684, 5.923, 23.479], [7.484, 0.651, 18.033], [-0.012, 1.345, 14.497], [4.725, 0.666, 23.093], [3.475, 4.173, 21.511], [7.317, 5.919, 22.002], [2.465, 0.61, 17.687], [3.649, 7.678, 19.351], [3.475, 0.666, 21.506], [6.201, 4.168, 21.708], [6.276, 5.963, 18.152], [6.2, 0.667, 21.708], [2.32, 5.975, 19.873], [3.431, 5.926, 23.469], [4.86, 2.277, 19.638], [5.009, 0.677, 17.603], [4.729, 4.168, 23.096], [3.681, 0.62, 19.44], [6.199, 7.668, 21.711], [3.776, 4.178, 19.435], [0.948, 0.666, 21.704], [8.727, 0.668, 21.518], [8.687, 2.417, 23.473], [5.874, 9.418, 23.524], [0.946, 4.17, 21.698], [2.063, 9.415, 21.988], [3.432, 9.419, 23.461], [9.018, 0.714, 19.359], [1.039, 9.145, 17.888], [-0.518, 0.666, 23.099], [8.726, 4.17, 21.519], [4.725, 7.667, 23.097], [6.398, 5.654, 16.02], [-0.517, 4.166, 23.1], [7.522, 7.673, 17.976], [-0.52, 7.665, 23.102], [-0.378, 2.406, 19.678], [0.629, 5.912, 23.522], [-0.41, 9.487, 19.344], [0.63, 2.42, 23.515], [5.251, 4.141, 18.071], [0.73, 9.566, 16.075], [6.334, 2.421, 18.227], [2.066, 5.917, 21.991], [7.315, 9.418, 22.0], [3.432, 2.418, 23.46], [9.035, 4.186, 19.441], [5.874, 2.417, 23.52], [7.756, 4.295, 17.823], [6.505, 0.855, 14.315], [7.317, 2.417, 21.999], [8.969, 7.661, 19.392], [2.064, 2.419, 21.986], [2.333, 2.31, 19.778], [7.609, 9.392, 19.861], [8.728, 7.664, 21.518], [8.845, 4.816, 15.03], [1.026, 5.882, 18.21], [6.429, 9.398, 18.121], [3.474, 7.666, 21.508], [0.242, 4.247, 13.141], [3.791, 5.004, 15.949], [-0.181, 5.364, 14.413], [2.365, 4.155, 15.524], [4.785, 8.15, 15.769], [4.98, 7.609, 17.488], [2.329, 7.563, 17.842], [1.674, 2.699, 16.138], [7.6, 4.352, 16.052], [4.893, 9.382, 19.452], [6.748, 2.768, 16.143], [5.685, 2.298, 14.786], [8.543, 10.185, 15.591], [-0.115, 4.18, 17.893], [6.228, 9.185, 15.906], [-0.302, 1.028, 17.54], [3.684, 0.496, 16.364], [4.065, 1.853, 15.337], [2.391, 4.25, 18.044], [-0.401, 0.349, 15.848], [5.1, 5.268, 14.877], [3.58, 9.404, 15.744]]}, "run_times": ["melt and quench of 2 cells with the learned potential PET-MAD, 64 runs (166 atoms): 2,075 to 5,449 s each on 4 vCPUs (AMD EPYC, Intel Xeon).", "r²SCAN relaxation, 128 runs (166 atoms): 101 to 726 s each on 16 vCPUs (AMD EPYC, Intel Xeon).", "HSE06 single point, 4 runs (166 atoms): 355 to 490 s each on 16 vCPUs (AMD EPYC)."]}